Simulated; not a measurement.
{"formula": "LiCa2PuTe4", "space_group": "P2/m", "property": "effective masses", "method": {"name": "r²SCAN+rVV10 without spin–orbit coupling or phonons, as the bare bands' conductivity masses, averaged over each edge's carriers at 300 K", "program": "The DFT code and BoltzTraP2 26.3.1", "known_error": "We have no test on magnets or on bands as narrow as its electrons', whose masses depend strongly on the functional, and whose real carriers often hop as small polarons."}, "notes": ["A carrier's mass is the harmonic mean over directions.", "The distance to the next band is the least at one k-point, among the states within 0.1 eV of the edge.", "The moments are held in their order, which a real crystal may have lost at 300 K. Another order, even of nearly the same energy, can halve or double a heavy mass.", "Values are capped at 50 mₑ. A heavier mass is only rough, and the interpolation's noise can make it far too light.", "In reality an actinide's 5f bands are much changed by spin–orbit coupling and by correlation, which are left out, so the figures for any edge that is made of them are only a rough guide.", "The remaining notes are on the crystal's structure and ground state.", "A partly filled 5f shell has several states in r²SCAN, and a calculation can end in one that is up to 0.1 eV per atom above the lowest, with another gap and another ranking of the magnetic orders.", "With moments on an open 5f shell, the gap in r²SCAN+rVV10 was typically one to two thirds of HSE06's in our tests, both without spin–orbit coupling, which may narrow them.", "r²SCAN+rVV10 can choose the wrong magnetic order, or give one to a crystal that really has none."], "caution": "Some of these results are doubtful; see the notes after them.", "values": {"electron_mass_mₑ": 8.8, "electron_masses_by_direction_mₑ": {"along [101]": 3.2, "along [10−1]": "over 50", "along b": "over 50"}, "electron_density_of_states_mass_mₑ": 12, "effective_density_of_conduction_states_at_300_K_per_cm3": 1.1e+21, "distance_to_the_next_conduction_band_of_its_spin_eV": 0.05, "hole_mass_mₑ": 0.52, "hole_masses_by_direction_mₑ": {"along b": 0.29, "at 20° from c": 0.66, "at 20° from the normal to the bc plane": 1.3}, "hole_density_of_states_mass_mₑ": 0.56, "effective_density_of_valence_states_at_300_K_per_cm3": 1.1e+19, "distance_to_the_next_valence_band_of_its_spin_eV": 0.15}, "structure": {"cell": {"a": 7.639, "b": 4.486, "c": 7.662, "beta": 109.13}, "sites": [["Li", "1a", 0, 0, 0], ["Ca", "1f", 0, 0.5, 0.5], ["Ca", "1g", 0.5, 0, 0.5], ["Pu", "1e", 0.5, 0.5, 0], ["Te", "2m", 0.2471, 0, 0.7563], ["Te", "2n", 0.247, 0.5, 0.2442]], "relaxed_in": "r²SCAN+rVV10", "starting_structure": "a calculated one from the Alexandria database"}, "ground_state": {"method": "r²SCAN+rVV10", "program": "dft", "energy_above_hull_meV_per_atom": 30, "magnetic_order": "antiferromagnetic"}, "notes_on_the_results": {"notes": ["Electrons: 3.18 mₑ along [101], 69 along [10−1] and 84 along b, with a harmonic mean of 8.80. Their density-of-states mass, with all bands and valleys, is 12.4 mₑ. At the edge's own wavevector, the next band of its spin lies 0.20 eV higher. Among the states within 0.1 eV of the edge, that vertical distance falls to about 0.05 eV.", "HSE06 puts a band edge in another valley, so the masses may differ from these.", "The gap of these bands, 0.54 eV, is well under HSE06's, 1.43, so a light band's mass is probably too light.", "The magnetic cell is twice as large as the crystal's primitive cell. That folds the bands, so the next band can be the same one, brought from another wavevector.", "The remaining notes are on the crystal's structure and ground state.", "The ground state's moments on plutonium are the spins alone, without the orbital moments that spin–orbit coupling brings. The real moments on plutonium, and their order, may be quite different, or they may vanish."]}, "run_times": {"this_property": ["r²SCAN+rVV10 single point with band energies, 6 runs (16 atoms, 72 k-points, spin-polarised): from 2.3 min (bands at 37 k-points) to 7.7 min (bands at 320 k-points) on 16 vCPUs (Intel Xeon), summing to 28 min.", "BoltzTraP2, band interpolation and Boltzmann transport (16 atoms, 14 bands, 582 irreducible k-points): 18 s on 4 vCPUs (AMD EPYC).", "Together these used 7.4 vCPU-hours."]}}